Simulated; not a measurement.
{"formula": "SrMg5Pt2", "space_group": "Immm", "property": "optical response and colour of a metal", "method": {"name": "r²SCAN", "program": "dft", "known_error": "In our tests on 21 metals, its reflectance near 633 nm missed the measured one by 4 percentage points in the median, but by 19 to 28 in copper, TiN and AuAl₂, and in an earlier test by 38 in VN."}, "notes": ["The spectrum is that of independent particles, without local fields or spin–orbit coupling. The free electrons' damping isn't calculated, but taken as 0.1 eV. The transitions between bands are smeared by 0.1 eV, and their lifetimes, which would smooth peaks and dips, are left out.", "A reflectance is a flat surface's at normal incidence, and the colour is that of its mirror reflection in daylight. They and ε are means over polarisations. The film is free-standing and has that mean ε, and the sunlight is AM1.5G. The sphere is far smaller than the wavelength, and a value for a range is a mean over photon energy.", "The lowest plasmon is taken as the first energy at which ε₁ rises through zero with an ε₂ under 2, or under 5 if that zero is sharp. The strongest peak of energy loss can lie far higher. Over 8 eV ε₁ often grazes zero, so the plasmon can be many eV wide, and another zero could have counted. Its energy hasn't been tested against measurement."], "structure": {"cell": {"a": 4.322, "b": 8.112, "c": 10.32}, "sites": [["Sr", "2a", 0, 0, 0], ["Mg", "2d", 0.5, 0, 0.5], ["Mg", "8l", 0, 0.1828, 0.3306], ["Pt", "4j", 0.5, 0, 0.249]], "relaxed_in": "r²SCAN", "starting_structure": "a calculated one from the Alexandria database"}, "values": {"unscreened_plasma_energy_of_free_electrons_eV": 5.13, "least_unscreened_plasma_energy_over_polarisations_eV": 4.97, "polarisation_of_plasmon_and_onset": "none, as they are those of the mean ε", "lowest_plasmon_eV": 8.73, "interband_onset_eV": null, "reflectance_percent": {"450 nm": 63, "550 nm": 68, "633 nm": 72, "650 nm": 72}, "permittivity_at_633_nm": {"ε1": -12, "ε2": 11}, "interband_ε2": {"0.5 eV": 79, "0.75 eV": 46, "1 eV": 29, "1.25 eV": 22, "1.5 eV": 16, "2 eV": 10, "3 eV": 4.9, "5 eV": 2.7}, "plasmonic_quality_−ε1/ε2_at_633_nm": 1.1, "colour_CIELAB": {"L*": 86, "a*": 1, "b*": 5, "C*": 5}, "sunlight_absorbed_by_an_opaque_piece_percent": 27, "daylight_through_a_10_nm_film_percent": 37, "width_of_hyperbolic_range_eV": 0.0, "absorption_of_a_small_sphere_in_water_um2_per_um3": {"400 to 700 nm": 30, "700 to 1350 nm": 4.3}, "mean_interband_ε2_from_800_to_2500_nm": 35}, "ground_state": {"method": "r²SCAN", "program": "dft", "energy_above_hull_meV_per_atom": 14, "magnetic_order": "none"}, "notes_on_the_results": {"notes": ["The free electrons' plasma energy is 5.13 eV (5.3 along a, 5.1 along b and 5.0 along c). With the transitions between bands, the lowest plasmon lies at 8.73 eV, where the mean ε₁ rises through zero and ε₂, with the free electrons' part, is 1.2.", "The mean ε₂ of the transitions between bands is already over 1 at 0.3 eV, the lowest energy that is looked at, so no onset is given. A clear window, in which it stays under 1 just above the plasmon, is looked for only where the plasmon lies under 5 eV.", "At 633 nm, depending on the polarisation, it reflects 68% along a, 78% along b and 69% along c, a contrast of 10 points.", "Between 0.5 and 5 eV, a small sphere of it in water absorbs with its most prominent peak at 4.83 eV, where its cross-section for each volume is 157 μm² per μm³ and ε is −2.5 + 2.4i for the polarisation that absorbs most. The sphere's plasmon needs ε₁ near −3.5 and a small ε₂."]}, "run_times": {"this_property": ["r²SCAN single point with independent-particle optics (8 atoms, 360 k-points, 117 bands, k·p interpolation between the k-points): 1.8 min on 4 vCPUs (AMD EPYC)."]}}